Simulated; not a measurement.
{"formula": "CsDy(C2O4)(SO4)·H2O", "space_group": "P2_1/c", "property": "electric field gradients and quadrupole couplings", "method": {"name": "r²SCAN+rVV10", "program": "our DFT code", "known_error": "In our tests on 74 crystals, 83 quadrupole couplings of various elements lay typically 10% from the measured ones, and within 25% four times in five, though small ones can be far off."}, "notes": ["The gradients are for atoms at rest. Vzz is the tensor's principal value of largest size. A coupling is the size of eQVzz/h, for the isotope's tabulated quadrupole moment Q (Stone, IAEA, INDC(NDS)-0833, 2021). A site's number counts its element's sites in the structure's order.", "Our tests had no ²H. Where water or a CH₃, NH₃ or NH₄ group turns, a measured coupling is an average, and can be far smaller.", "Any hyperfine field from the 4f moments of Dy is left out.", "The remaining notes are on the crystal's structure and ground state.", "Dy is calculated as trivalent, with its 4f electrons held in the core, so their moment and levels are left out. Its PAW file is pslibrary's, regenerated with an added f projector that was set by agreement with VASP.", "The gap in r²SCAN+rVV10 is usually too narrow, but the 4f levels that are left out, above all Pr's and Tb's, can really lie inside a wide gap, and make the real one narrower still."], "values": {"sites": {"Cs": {"Vzz_1e21_V_per_m2": -6.53, "asymmetry": 0.55, "isotope": "133Cs", "quadrupole_coupling_size_MHz": 0.542, "highest_NQR_line_MHz": 0.112}, "Dy": {"Vzz_1e21_V_per_m2": null}, "H1": {"Vzz_1e21_V_per_m2": 3.22, "asymmetry": 0.13, "isotope": "2H", "quadrupole_coupling_size_MHz": 0.223, "highest_NQR_line_MHz": 0.174}, "H2": {"Vzz_1e21_V_per_m2": 3.68, "asymmetry": 0.11, "isotope": "2H", "quadrupole_coupling_size_MHz": 0.255, "highest_NQR_line_MHz": 0.198}, "C1": {"Vzz_1e21_V_per_m2": 3.77, "asymmetry": 0.3}, "C2": {"Vzz_1e21_V_per_m2": 3.85, "asymmetry": 0.29}, "S": {"Vzz_1e21_V_per_m2": -2.27, "asymmetry": 0.34, "isotope": "33S", "quadrupole_coupling_size_MHz": 3.8, "highest_NQR_line_MHz": 1.94}, "O1": {"Vzz_1e21_V_per_m2": -12.3, "asymmetry": 0.54, "Vzz_axis": "at 86° to its shortest bond (to C)", "isotope": "17O", "quadrupole_coupling_size_MHz": 7.59, "highest_NQR_line_MHz": 2.17}, "O2": {"Vzz_1e21_V_per_m2": 12.8, "asymmetry": 0.03, "Vzz_axis": "towards a neighbouring S", "isotope": "17O", "quadrupole_coupling_size_MHz": 7.91, "highest_NQR_line_MHz": 2.37}, "O3": {"Vzz_1e21_V_per_m2": -11.4, "asymmetry": 0.64, "Vzz_axis": "at 88° to its shortest bond (to C)", "isotope": "17O", "quadrupole_coupling_size_MHz": 7.04, "highest_NQR_line_MHz": 1.98}, "O4": {"Vzz_1e21_V_per_m2": 13.6, "asymmetry": 0.18, "Vzz_axis": "towards a neighbouring S", "isotope": "17O", "quadrupole_coupling_size_MHz": 8.43, "highest_NQR_line_MHz": 2.51}, "O5": {"Vzz_1e21_V_per_m2": -12.8, "asymmetry": 0.35, "Vzz_axis": "at 85° to its shortest bond (to C)", "isotope": "17O", "quadrupole_coupling_size_MHz": 7.91, "highest_NQR_line_MHz": 2.32}, "O6": {"Vzz_1e21_V_per_m2": 13.8, "asymmetry": 0.09, "Vzz_axis": "towards a neighbouring S", "isotope": "17O", "quadrupole_coupling_size_MHz": 8.51, "highest_NQR_line_MHz": 2.55}, "O7": {"Vzz_1e21_V_per_m2": -13.1, "asymmetry": 0.77, "Vzz_axis": "at 86° to the line to its nearest atom, an H", "isotope": "17O", "quadrupole_coupling_size_MHz": 8.09, "highest_NQR_line_MHz": 2.23}, "O8": {"Vzz_1e21_V_per_m2": -12.0, "asymmetry": 0.59, "Vzz_axis": "at 87° to its shortest bond (to C)", "isotope": "17O", "quadrupole_coupling_size_MHz": 7.4, "highest_NQR_line_MHz": 2.1}, "O9": {"Vzz_1e21_V_per_m2": 14.0, "asymmetry": 0.1, "Vzz_axis": "towards a neighbouring S", "isotope": "17O", "quadrupole_coupling_size_MHz": 8.64, "highest_NQR_line_MHz": 2.59}}}, "structure": {"cell": {"a": 8.047, "b": 11.855, "c": 9.158, "beta": 107.4}, "sites": [["Cs", "4e", 0.0651, 0.1821, 0.0908], ["Dy", "4e", 0.3654, 0.594, 0.1723], ["H", "4e", 0.3294, 0.1346, 0.4333], ["H", "4e", 0.4234, 0.2501, 0.4435], ["C", "4e", 0.0409, 0.0481, 0.4663], ["C", "4e", 0.4291, 0.0459, 0.9785], ["S", "4e", 0.2883, 0.6195, 0.7825], ["O", "4e", 0.0594, 0.6105, 0.1312], ["O", "4e", 0.1377, 0.558, 0.6883], ["O", "4e", 0.2035, 0.0579, 0.519], ["O", "4e", 0.255, 0.6632, 0.9233], ["O", "4e", 0.3114, 0.0349, 0.855], ["O", "4e", 0.3286, 0.7165, 0.6968], ["O", "4e", 0.3929, 0.1826, 0.3801], ["O", "4e", 0.446, 0.1257, 0.0737], ["O", "4e", 0.4434, 0.5448, 0.8299]], "relaxed_in": "r²SCAN+rVV10", "starting_structure": "a measured one from the Crystallography Open Database"}, "ground_state": {"method": "r²SCAN+rVV10", "program": "our DFT code", "energy_above_hull_meV_per_atom": 11, "magnetic_order_without_4f_moments": "none"}, "notes_on_the_results": {"notes": ["In 10²¹ V/m², Vzz comes out as +11.8 (asymmetry 0.49) at Dy. That isn't given as a value, since the 4f electrons are frozen as a round shell, which leaves out their own gradient.", "By Löwdin's projections, O4's p orbital along the axis of Vzz holds 1.44 electrons, and the two across it 1.78 each on average; O6's p orbital along the axis of Vzz holds 1.44 electrons, and the two across it 1.79 each on average; O9's p orbital along the axis of Vzz holds 1.45 electrons, and the two across it 1.80 each on average. These counts move charge from anions to cations, so they compare only between sites with like neighbours, and to about 0.03 electron. In our tests such counts followed large changes of a gradient, but not always those of about 10%."]}, "run_times": {"this_property": ["Our DFT code, r²SCAN+rVV10 single point with electric field gradients (64 atoms, 48 k-points): 84 s on 16 vCPUs (Intel Xeon).", "Our DFT code, r²SCAN+rVV10 single point (64 atoms, 48 k-points): 94 s on 16 vCPUs (Intel Xeon).", "Together these used 47 vCPU-minutes."]}}